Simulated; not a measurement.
{"formula": "Rb4US5", "space_group": "I4", "property": "band gap", "method": {"name": "HSE06, without phonons or spin–orbit coupling, but for the values that name the coupling", "program": "dft", "known_error": "In our three tests on gaps that end in an empty f level, HSE06 without spin–orbit coupling lay 0 to 1.1 eV above the measured optical gap."}, "notes": ["The change that spin–orbit coupling makes to the gap is from HSE06 made self-consistent with it.", "Coordinates of k are in the reciprocal axes of the conventional cell."], "values": {"band_gap_eV": 2.21, "gap_type": "indirect", "valence_top_at": "zone-boundary point k = (1, 0, 0)", "conduction_bottom_at": "zone-boundary point k = (0.5, 0, 0.5)", "least_direct_gap_eV": 2.31, "least_direct_gap_at": "zone-boundary point k = (0.5, 0, 0.5)", "band_gap_with_spin_orbit_eV": 1.81, "least_direct_gap_with_spin_orbit_eV": 1.91}, "structure": {"cell": {"a": 9.97, "c": 6.416}, "sites": [["Rb", "8c", 0.0864, 0.3063, 0], ["U", "2a", 0, 0, 0.4707], ["S", "2a", 0, 0, 0.0785], ["S", "8c", 0.0838, 0.2371, 0.502]], "relaxed_in": "r²SCAN+rVV10", "starting_structure": "a calculated one from the Open Quantum Materials Database"}, "ground_state": {"method": "r²SCAN+rVV10", "program": "dft", "energy_above_hull_meV_per_atom": 61, "band_gap_eV": 1.15, "band_gap_with_spin_orbit_eV": 0.93, "magnetic_order": "none"}, "run_times": {"this_property": ["HSE06 single point with band energies, 2 runs (10 atoms): 71 s (3×3×3 k-mesh, bands at 3 k-points) and 2.2 min (45 k-points, bands at 4 k-points) on 16 vCPUs (Intel Xeon).", "HSE06+SOC single point with band energies (10 atoms, 3×3×3 k-mesh, bands at 3 k-points): 5.0 min on 16 vCPUs (Intel Xeon).", "Together these used 2.2 vCPU-hours."]}}